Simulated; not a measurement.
{"formula": "Y2Fe2O7", "space_group": "Fd-3m", "property": "band gap", "method": {"name": "HSE06, without phonons or spin–orbit coupling", "program": "dft", "known_error": "In our tests HSE06 and r²SCAN disagreed on which magnets are half-metals, as on Co₂MnSi and Co₂FeSi, and we have no test of one spin's gap against measurement."}, "notes": ["HSE06 exaggerates a metal's splitting of the spins, and can make a half-metal of one that really has no such gap, or no moments.", "The calculation keeps the crystal's symmetry, so it could miss a gap that needs orbitals or charges to order, or atoms to pair.", "The remaining notes are on the crystal's structure and ground state.", "r²SCAN+U can choose the wrong magnetic order, or give one to a crystal that really has none."], "caution": "The crystal's structure or ground state is in some doubt; see the notes after the results.", "structure": {"origin_choice": 2, "cell": {"a": 10.019}, "sites": [["Y", "16c", 0, 0, 0], ["Fe", "16d", 0.5, 0.5, 0.5], ["O", "8a", 0.125, 0.125, 0.125], ["O", "48f", 0.4192, 0.125, 0.125]], "relaxed_in": "r²SCAN+U (U = 2.5 eV on Fe)", "starting_structure": "a calculated one from the Materials Project"}, "values": {"band_gap_eV": 0.0, "gap_of_one_spin_eV": 3.18, "sizes_of_the_largest_moments_within_atomic_spheres_μB": {"Fe": 3.66}}, "ground_state": {"method": "r²SCAN+U", "program": "dft", "energy_above_hull_meV_per_atom": 33, "band_gap_eV": 0.0, "magnetic_order": "ferromagnetic"}, "notes_on_the_results": {"notes": ["It is a half-metal in HSE06: the minority spin has a gap of 3.18 eV, with the Fermi level about 1.4 eV above the gap's lower edge.", "In r²SCAN+U it is a half-metal too.", "The remaining notes are on the crystal's structure and ground state.", "The Fe ions lie on a symmetry axis and, by a rough count from the net moment, may have their d level partly filled, and no run started from a Jahn–Teller distortion that alternates from ion to ion. So r²SCAN+U could have missed a gap that needs such a distortion, or an order of the orbitals or charges.", "The crystal comes out as a metal with its U, which suits insulators: a U favours moments, and an order of charges or orbitals that would open a gap can be missed."]}, "run_times": {"this_property": ["HSE06 single point with band energies, with its SCF unconverged, 2 runs (22 atoms, 4×4×4 k-mesh, bands at 4 k-points, spin-polarised): 72 s to 2.8 min each on 16 vCPUs (AMD EPYC).", "PBEsol+U single point, 6 runs (22 atoms, 2×2×2 k-mesh, spin-polarised): 9 to 14 s each on 4 vCPUs (AMD EPYC), summing to 68 s.", "PBEsol+U search for the lowest filling of the orbitals (22 atoms, 2×2×2 k-mesh, spin-polarised, light settings): 82 s on 4 vCPUs (AMD EPYC).", "HSE06 single point with band energies (22 atoms, 4×4×4 k-mesh, bands at 4 k-points, spin-polarised): 3.6 min on 16 vCPUs (AMD EPYC).", "Together these used 2.2 vCPU-hours."]}}